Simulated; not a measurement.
{"formula": "CaNi4B", "space_group": "P6/mmm", "property": "phonon-limited electrical resistivity", "method": {"name": "An attempt at harmonic phonons and their coupling to the electrons by linear response in r²SCAN, without spin–orbit coupling", "program": "dft", "known_error": "In our tests, several metals that have been made had an imaginary phonon in PBEsol, and of the 48 that didn't, three had one in r²SCAN."}, "structure": {"cell": {"a": 4.995, "c": 6.776}, "sites": [["Ca", "1a", 0, 0, 0], ["Ca", "1b", 0, 0, 0.5], ["Ni", "2c", "1/3", "2/3", 0], ["Ni", "6i", 0.5, 0, 0.2946], ["B", "2d", "1/3", "2/3", 0.5]], "relaxed_in": "r²SCAN", "starting_structure": "a measured one from the Crystallography Open Database"}, "values": {"resistivity_300K_microohm_cm": null}, "ground_state": {"method": "r²SCAN", "program": "dft", "energy_above_hull_meV_per_atom": 0, "magnetic_order": "none"}, "notes_on_the_results": {"notes": ["No value is given. Its phonons are real at the calculated wavevectors but come out imaginary between them, as they do in a crystal that is nearly unstable, or on a mesh that is too coarse. One such is 2.4i meV, at q = (0.5, 0, 0) in the reciprocal axes of the cell that is given, which may be a real instability or the interpolation's fault. There were 2 runs, in which the phonons' mesh, the k-points and the Fermi surface's mesh stood for supercells of the following widths. At 14, 27 and 81 Å, a calculated phonon was imaginary, at 1.0i meV. At 15, 30 and 100 Å, some phonons came out imaginary between the calculated wavevectors. No larger mesh was tried, by our limits on a calculation's memory and time."]}, "run_times": {"this_property": ["r²SCAN single point, 2 runs (12 atoms): 8 s (100 k-points) and 22 s (800 k-points) on 4 vCPUs (AMD EPYC).", "r²SCAN relaxation (12 atoms, 384 k-points, 2 steps): 9 s on 16 vCPUs (AMD EPYC).", "r²SCAN DFPT electron–phonon coupling with its ground state, Boltzmann resistivity and Eliashberg equations, stopped early after an imaginary phonon, 2 runs (12 atoms): 45 min (144 k-points, 18-point q-mesh) and 4.5 h (6×6×6 k-mesh, 3×3×3 q-mesh) on 60 vCPUs (Intel Xeon).", "Together these used 316 vCPU-hours."]}}